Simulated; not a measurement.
{"formula": "La6NiSb2", "space_group": "P-62m", "property": "magnetic ground state among collinear orders", "method": {"name": "r²SCAN+rVV10", "program": "dft", "known_error": "On metals with no moment on V to Ni or in an f shell in our tests, it told rightly whether a magnet has a net moment or is an antiferromagnet in 4 of 7, gave moments to 7 of 18 that have no magnetic order, and made weak magnets' moments several times too large. Its competing phases and elements may have used any of our builds. Put on one zero, their energies agreed within 0.13 meV per atom in nine of ten, but about one magnetic run in fifty ended in another state."}, "notes": ["The moments are spins alone, and a site's is that within a sphere whose radius is about 0.4 of its atom's shortest bond.", "A label such as La1 counts that element's sites, in the structure's order.", "The values with spin–orbit coupling rest on a further run, with no atom moved and the spins started along c. All the others leave it out.", "r²SCAN+rVV10 can give a metal moments that are too large, or that the real one lacks, and can choose the wrong order."], "caution": "Some of these results are doubtful; see the notes after them.", "values": {"magnetic_order": "ferrimagnetic", "kind_of_order_is_decided_in_this_method": false, "net_moment_μB_per_formula_unit": 1.03, "magnetisation_T": 0.043, "site_moments_μB": {"La1": [0.23, -0.15], "La2": [0.13, -0.02]}, "spin_polarisation_at_fermi_level_percent": -7, "with_spin_orbit": {"sizes_of_spin_moments_μB": {"La": {"from": 0.03, "to": 0.22}}, "net_spin_moment_μB_per_formula_unit": 0.93}, "without_it_on_the_same_k_points": {"sizes_of_spin_moments_μB": {"La": {"from": 0.03, "to": 0.22}}, "net_spin_moment_μB_per_formula_unit": 0.92}, "list_of_orders": [{"order": "parallel spins (0.3 μB on La)", "energy_meV_per_magnetic_atom": 0}, {"order": "the ground state's order (spins opposed in none of the La1–La1 pairs at 4.31 Å and 2/3 at 4.47 Å)", "energy_meV_per_magnetic_atom": 0.9}, {"order": "spins opposed in half of the La1–La1 pairs at 4.31 Å and none at 4.47 Å", "energy_meV_per_magnetic_atom": 19.2}, {"order": "no moments", "energy_meV_per_magnetic_atom": 36}]}, "structure": {"cell": {"a": 8.695, "c": 4.217}, "sites": [["La", "3f", 0.4169, 0, 0], ["La", "3g", 0.7658, 0, 0.5], ["Ni", "1a", 0, 0, 0], ["Sb", "2d", "1/3", "2/3", 0.5]], "relaxed_in": "r²SCAN+rVV10", "starting_structure": "a calculated one from the Alexandria database"}, "ground_state": {"method": "r²SCAN+rVV10", "program": "dft", "energy_above_hull_meV_per_atom": 38}, "notes_on_the_results": {"notes": ["By their coarse meshes of k-points, the list's energies can be several meV off.", "The polarisation is averaged over about 0.1 eV, and is negative since it favours the minority spin.", "The magnetic order is undecided, since the lowest states are too close to rank with confidence. One of them has a net moment of 3.6 μB per formula unit, and the values are for another. Spins are opposed in all of the La1–La2 pairs at 3.69 Å and in none at 3.79 Å.", "This is the lowest state found from eight collinear starts. The list's distances and energies, per magnetic atom, are from rougher runs with fewer k-points, on the structure relaxed from parallel spins. With the two compared states relaxed and with the full k-points, this state lies 3.8 meV per magnetic atom below parallel spins. The atoms that count as magnetic here are 2/3 of the La.", "In its magnetic order, a distortion strains the crystal by up to 0.4% and shifts atoms by up to 0.03 Å, which is averaged out in the structure that is given."]}}